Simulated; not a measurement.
{"formula": "Er2Ru3Ge5", "space_group": "Ibam", "property": "surface energy and work function", "of": {"face": "(0 1 0)", "termination": "Ge, with Ru at 1.80 Å beneath it as cut"}, "method": {"name": "r²SCAN on a slab", "program": "our DFT code", "known_error": "In our r²SCAN tests, work functions were 0.2 eV too low on average and up to 0.7 (37 faces of 16 crystals), and five elements' mean surface energies within 21% of measurement; compounds' are untested."}, "notes": ["The surface stress is rough: in our test on one face of a metal, it went from 0.8 to 1.9 N/m with the mesh and the thickness.", "The cut isn't flat, but goes round some atoms.", "The cut breaks 21.5 Er–Ge (3.10 to 3.42 Å), 14.4 Ge–Ge (2.68 Å), 7.2 Er–Ru (3.15 Å) and 7.2 Ru–Ge (2.57 Å) bonds per nm², for the two new faces together.", "The slab is bare and stoichiometric. A learned potential (PET-OMat) chose its cut and starting positions, from which r²SCAN relaxed it, with its middle held. A reconstruction may have been missed, and no other thickness was tried.", "The remaining notes are on the crystal's structure and ground state.", "Er is calculated as trivalent, with its 4f electrons held in the core, so their moment and levels are left out. Its PAW file is pslibrary's, regenerated with an added f projector that was set by agreement with VASP."], "caution": "The crystal's structure or ground state is in some doubt; see the notes after the results.", "structure": {"cell": {"a": 9.764, "b": 12.407, "c": 5.707}, "sites": [["Er", "8j", 0.2308, 0.3596, 0], ["Ru", "4a", 0, 0, 0.25], ["Ru", "8j", 0.0915, 0.6478, 0], ["Ge", "4b", 0.5, 0, 0.25], ["Ge", "8g", 0, 0.2068, 0.25], ["Ge", "8j", 0.1758, 0.0877, 0]], "relaxed_in": "r²SCAN", "starting_structure": "a calculated one from the Materials Project", "slab": {"atoms": 40, "thickness_A": 12.4, "surface_cell": {"a": 5.71, "b": 9.76, "gamma": 90.0}}}, "values": {"surface_energy_J_per_m2": 1.45, "work_function_eV": 4.28, "tensile_surface_stress_averaged_over_directions_N_per_m": 1.5, "outer_atoms_move_out_from_slab_middle_A": {"Ge": {"least": -0.49, "greatest": 0.02}}}, "ground_state": {"method": "r²SCAN", "program": "our DFT code", "energy_above_hull_meV_per_atom": 0, "magnetic_order_without_4f_moments": "none"}, "notes_on_the_results": {"notes": ["The remaining notes are on the crystal's structure and ground state.", "Learned potentials relaxed some other structures of this formula and put them higher, and DFT didn't calculate them, so one may still be lower."]}, "run_times": {"this_property": ["The learned potential PET-OMat, first guess at the structure, which DFT may not use (20 atoms): 10 s on 4 vCPUs (Intel Xeon).", "The learned potential PET-OMat, screening and relaxations of candidate slabs, 3 runs (at most 112 atoms): from 1.9 min (1 face) to 3.2 min (13 faces) on 16 vCPUs, summing to 7.5 min.", "Our DFT code, r²SCAN relaxation in a fixed cell, 4 runs (cell with vacuum): from 88 s (40 atoms, 49 k-points, 7 steps) to 10 min (80 atoms, 20 k-points, 9 steps) on 16 vCPUs, summing to 17 min.", "Our DFT code, r²SCAN single point, 8 runs: from 38 s (20 atoms, 686 k-points) to 6.8 min (80 atoms, 35 k-points, cell with vacuum) on 16 vCPUs, summing to 21 min.", "Together these used 12 vCPU-hours.", "These runs were for 4 cuts of its faces together."]}}